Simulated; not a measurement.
{"formula": "TlBa2LaCu2O7", "space_group": "Pmm2", "property": "magnetic ground state among collinear orders", "method": {"name": "r²SCAN", "program": "dft", "known_error": "On insulators without a U in our tests, it told rightly whether a magnet has a net moment or is an antiferromagnet in 124 of 135, missed measured ordered moments by 0.4 μB on average, and gave an order to 9 of 22 that really have none. Its competing phases and elements may have used any of our builds. Put on one zero, their energies agreed within 0.13 meV per atom in nine of ten, but about one magnetic run in fifty ended in another state."}, "notes": ["The moments are spins alone, and a site's is that within a sphere whose radius is about 0.4 of its atom's shortest bond.", "The values with spin–orbit coupling rest on a further run, with no atom moved and the spins started along c. All the others leave it out."], "caution": "Some of these results are doubtful; see the notes after them.", "values": {"magnetic_order": "antiferromagnetic", "kind_of_order_is_decided_in_this_method": true, "net_moment_μB_per_formula_unit": 0.0, "site_moments_μB": {"Cu": [0.49, -0.49]}, "with_spin_orbit": {"sizes_of_spin_moments_μB": {"Cu": 0.49}}, "without_it_on_the_same_k_points": {"sizes_of_spin_moments_μB": {"Cu": 0.49}}, "list_of_orders": [{"order": "the ground state's order (spins opposed in all of the Cu–Cu pairs at 3.54 Å, all at 3.90 Å, all at 3.93 Å and all at 9.14 Å)", "energy_meV_per_magnetic_atom": -63}, {"order": "spins opposed in all of the Cu–Cu pairs at 3.54 Å, all at 3.90 Å, all at 3.93 Å and none at 9.14 Å", "energy_meV_per_magnetic_atom": -63}, {"order": "spins opposed in none of the Cu–Cu pairs at 3.54 Å, all at 3.90 Å, all at 3.93 Å and all at 9.14 Å", "energy_meV_per_magnetic_atom": -59}, {"order": "spins opposed in none of the Cu–Cu pairs at 3.54 Å, all at 3.90 Å, all at 3.93 Å and none at 9.14 Å", "energy_meV_per_magnetic_atom": -59}, {"order": "parallel spins (0.2 μB on Cu)", "energy_meV_per_magnetic_atom": 0}]}, "structure": {"cell": {"a": 3.906, "b": 12.648, "c": 3.933}, "sites": [["Tl", "1a", 0, 0, 0], ["Ba", "2h", 0.5, 0.2039, 0.4414], ["La", "1d", 0.5, 0.5, 0.4418], ["Cu", "2g", 0, 0.3603, 0.9411], ["O", "1c", 0.5, 0, 0.3226], ["O", "2g", 0, 0.1654, 0.9241], ["O", "2g", 0, 0.3746, 0.441], ["O", "2h", 0.5, 0.3754, 0.9426]], "relaxed_in": "r²SCAN", "starting_structure": "a calculated one from the Materials Project"}, "ground_state": {"method": "r²SCAN", "program": "dft", "energy_above_hull_meV_per_atom": 0}, "notes_on_the_results": {"notes": ["By their coarse meshes of k-points, the list's energies can be several meV off.", "Spins are opposed in all of the Cu–Cu pairs at 3.53 Å and in all at 3.91 Å. The pairs that O bridges at over 140° are Cu–O–Cu at 3.91 Å (169°) and 3.93 Å (169°), all opposed.", "This is the lowest state found from 19 collinear starts. The list's distances and energies, per Cu, are from rougher runs with fewer k-points, on the structure relaxed from parallel spins. With the two compared states relaxed and with the full k-points, this state lies 57 meV per Cu below the state without moments. The list leaves out further states, from 0.0 up. In the list, the state at 0 is a metal.", "Without a U, the gap in r²SCAN of a compound with moments on an open d shell can be several times too narrow."]}}